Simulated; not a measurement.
{"formula": "La2Pt3Ge", "space_group": "Pmm2", "property": "orbital make-up of the electronic states", "method": {"name": "r²SCAN, with Löwdin's projections of the states", "program": "our DFT code", "known_error": "In our tests on 61 crystals, our DFT code and VASP agreed within 0.05 eV on a centre and 1 point on a share nine times in ten, but another choice of orbitals often changes a share by 10 to 60% of itself, and typically moves a centre by 0.1 eV, or by 0.3 for an early metal's d and 0.7 for a metal's p."}, "notes": ["Our DFT code projects the states on free atoms' orbitals, made orthogonal by Löwdin's method, and our own script averages over energy, so counts and shares are approximate.", "A shell's centre is the mean energy of the middle 80% of its filled states, over all its element's atoms, and its marks are the means around their 10% and 90% points. Its count includes its share of the bonds, so a formally empty shell has one too.", "Energies are from the Fermi level, and states are counted down to −12 eV, or −17 for La 5d, Ge 4s and Ge 4p. A shell may have gaps between its marks, so its centre is a mean and needn't be a level. Weight in a distant band can pull a mark far out, and the centre too.", "Densities of states are of both spins, and are converged to about 5%, except beside narrow peaks and in dips. Those at the Fermi level are averaged over about 0.1 eV, so beside a steep edge they take in its tail.", "The rest of the states lies in shells that aren't named, such as most elements' outer s, or in no orbital, as between the atoms. Most metals' empty p shells aren't projected on, so their neighbours' counts and shares take in part of that weight.", "The d shell of La is wide enough to take in part of the neighbours' states, so its weight in the filled states and at the Fermi level can be too high.", "The f shell of La is empty in the free atom, so its count is mixed in from other states, and its weight in the filled states and at the Fermi level depends much on the projection.", "These states are calculated without spin–orbit coupling, which would split Pt 5d."], "values": {"filled_shells": {"La 5d": {"electrons_per_atom": 2.0, "centre_eV": -2.98, "lower_mark_eV": -6.1, "upper_mark_eV": -0.5}, "La 4f": {"electrons_per_atom": 0.2, "centre_eV": -2.26, "lower_mark_eV": -4.5, "upper_mark_eV": -0.3}, "Pt 5d": {"electrons_per_atom": 9.0, "centre_eV": -3.31, "lower_mark_eV": -4.8, "upper_mark_eV": -1.6}, "Ge 4s": {"electrons_per_atom": 1.4, "centre_eV": -9.07, "lower_mark_eV": -9.9, "upper_mark_eV": -3.6}, "Ge 4p": {"electrons_per_atom": 2.8, "centre_eV": -3.12, "lower_mark_eV": -5.5, "upper_mark_eV": -0.4}}, "states_at_the_fermi_level_per_eV_per_atom": 0.49, "mean_states_per_eV_per_atom_in_ranges_from_the_fermi_level": {"−1.5 to 0 eV": 0.58, "−0.3 to 0 eV": 0.45, "0 to 0.3 eV": 0.64, "0 to 1.5 eV": 0.66}, "shares_at_the_fermi_level_percent": {"La 5d": 34, "Pt 5d": 22, "Ge 4p": 21, "La 4f": 5, "Ge 4s": 1, "the rest": 16}, "states_at_the_fermi_level_per_eV_per_atom_of_its_element": {"La 5d": 0.5, "La 4f": 0.077, "Pt 5d": 0.22, "Ge 4s": 0.031, "Ge 4p": 0.6}}, "structure": {"cell": {"a": 3.957, "b": 4.375, "c": 7.856}, "sites": [["La", "1a", 0, 0, 0], ["La", "1b", 0, 0.5, 0.477], ["Pt", "1c", 0.5, 0, 0.3286], ["Pt", "1c", 0.5, 0, 0.6704], ["Pt", "1d", 0.5, 0.5, 0.1248], ["Ge", "1d", 0.5, 0.5, 0.8103]], "relaxed_in": "r²SCAN", "starting_structure": "a calculated one from the Alexandria database"}, "ground_state": {"method": "r²SCAN", "program": "our DFT code", "energy_above_hull_meV_per_atom": 29, "magnetic_order": "none"}, "notes_on_the_results": {"notes": ["Within 1.5 eV of the Fermi level the density of states, per eV and atom and averaged over about 0.1 eV, is highest (0.75) at −1.25 eV. Within 1.5 eV of the Fermi level it is lowest (0.44) at −0.10 eV."]}, "run_times": {"this_property": ["Our DFT code, r²SCAN single point with density of states (6 atoms, 360 k-points, 2,295-point k-mesh for the density of states): 29 s on 16 vCPUs (AMD EPYC)."]}}